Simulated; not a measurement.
{"formula": "TlSc(CO3)2", "space_group": "C2/c", "property": "relaxed structure and formation energy", "method": {"name": "r²SCAN", "program": "our DFT code", "known_error": "On oxides and halides in our tests, it missed measured formation enthalpies by 0.07 eV per atom and volumes by 1% on average. Its competing phases and elements may have used any of our builds. Put on one zero, their energies agreed within 0.13 meV per atom in nine of ten, but about one magnetic run in fifty ended in another state."}, "notes": ["A learned potential took the relaxation's first steps, and DFT finished it. No distortion of lower symmetry was looked for, except any that an order of spins or orbitals brings, so the crystal may be unstable against one.", "The values with spin–orbit coupling rest on a further run, with no atom moved. All the others leave it out. In our tests on six compounds, our DFT code and VASP differed by 0.01 eV per atom on average in the coupling's effect on the formation energy.", "The hull is built from a list of measured and predicted phases of these elements, in the same method. Most of those were relaxed by a learned potential and then loosely by DFT, which in a few left the potential's cell as it was.", "In our tests the cohesive energies of 22 transition metals missed by 0.4 eV per atom on average, and a compound carries its elements' errors in proportion.", "Without spin–orbit coupling, which lowers free atoms of Tl, Pb, Bi and Po, the cohesive energy is too high.", "A label such as O1 counts that element's sites, in the structure's order.", "Our list of phases has no other structure of this formula, so none was compared.", "The gap in r²SCAN is typically 20 to 30% too narrow, by our tests."], "structure": {"cell": {"a": 8.456, "b": 9.612, "c": 6.788, "beta": 107.39}, "sites": [["Tl", "4e", 0, 0.1003, 0.25], ["Sc", "4e", 0, 0.6639, 0.25], ["C", "8f", 0.2018, 0.3882, 0.2119], ["O", "8f", 0.0852, 0.3306, 0.0682], ["O", "8f", 0.163, 0.1781, 0.7056], ["O", "8f", 0.1837, 0.4894, 0.7753]], "relaxed_in": "r²SCAN", "before_relaxation": {"source": "a calculated one from the Alexandria database", "space_group": "C2/c", "cell": {"a": 8.629, "b": 9.656, "c": 7.03, "beta": 108.5}, "sites": [["Tl", "4e", 0, 0.1044, 0.25], ["Sc", "4e", 0, 0.6652, 0.25], ["C", "8f", 0.2039, 0.3906, 0.205], ["O", "8f", 0.0901, 0.3306, 0.0616], ["O", "8f", 0.1594, 0.1729, 0.7099], ["O", "8f", 0.1819, 0.4871, 0.7663]]}}, "values": {"formation_energy_eV_per_atom": -2.027, "energy_above_hull_meV_per_atom": 0, "cohesive_energy_eV_per_atom": 5.87, "band_gap_eV": 4.2, "gap_is_direct": false, "least_direct_gap_eV": 4.4, "density_g_per_cm3": 4.66, "volume_Å3_per_atom": 13.16, "magnetic_order": "none", "formation_energy_with_spin_orbit_eV_per_atom": -2.008, "band_gap_with_spin_orbit_eV": 4.17, "least_direct_gap_with_spin_orbit_eV": 4.39, "dimensions_of_bonding": 3, "is_polar": false, "nearest_neighbours_Å": {"C–O": 1.28, "Sc–O": 2.06, "Tl–O": 2.73}, "neighbours": {"Tl": "8 O at 2.73 to 3.08 Å [2 more O at 3.50 Å]", "Sc": "6 O (2 at 2.06, 2 at 2.11 and 2 at 2.13 Å) [ScO₆ octahedron, angles 83 to 97°]", "C": "3 O (2 at 1.28 and 1 at 1.29 Å)", "O1": "1 C at 1.29 Å, 1 Sc at 2.06 Å (C–O–Sc 137°) and 1 Tl at 2.73 Å", "O2": "1 C at 1.28 Å, 1 Sc at 2.13 Å (C–O–Sc 145°) and 2 Tl at 3.07 and 3.08 Å", "O3": "1 C at 1.28 Å, 1 Sc at 2.11 Å (C–O–Sc 141°) and 1 Tl at 2.86 Å"}, "shortest_distances_of_other_pairs_Å": {"Tl–C": 3.19, "Tl–Tl": 3.9}, "lowest_mixture_of_other_formulas": [{"formula": "Sc2(CO3)3", "space_group": "I2_13", "share_of_atoms": 0.7, "formation_energy_eV_per_atom": -2.26, "structure_is_by_analogy": true}, {"formula": "Tl2CO3", "space_group": "C2/m", "share_of_atoms": 0.3, "formation_energy_eV_per_atom": -1.226, "structure_is_from": "the Materials Project"}], "energy_above_that_mixture_meV_per_atom": -77}, "notes_on_the_results": {"notes": ["Through its 8 O, Tl shares edges with 2 Tl, 3 Sc and 2 C, and corners with 2 Sc and 4 C. Through its 6 O, Sc shares edges with 3 Tl, and corners with 2 Tl and 6 C. Through its 3 O, C shares an edge with 1 Tl, and corners with 2 Tl and 3 Sc.", "The formation energy is relative to hcp Tl, hcp Sc (ferromagnetic in r²SCAN, unlike the real metal; the moments lower that metal by about 40 meV per Sc atom), graphite and O₂ molecules.", "The relaxed crystal is itself among the listed phases, one from Alexandria.", "No moments survive from a start with parallel spins.", "The band gap is indirect, from the zone-boundary point k = (0.5, 0.5, 0) to the zone-boundary point k = (0, 1, 0). The least direct gap lies at the zone-boundary point k = (0, 1, 0). Here k is in the reciprocal axes of the conventional cell."]}, "run_times": {"relaxation_and_ground_state": ["The learned potential PET-MAD, first guess at the structure, which DFT may not use (20 atoms): 13 s on 4 vCPUs (AMD EPYC).", "Our DFT code, r²SCAN single point, 2 runs (20 atoms): 6 s (3×3×3 k-mesh) and 18 s (45 k-points, spin-polarised) on 4 vCPUs (Intel Xeon).", "Our DFT code, r²SCAN relaxation, 2 runs (20 atoms): 11 s (45 k-points, 8 steps) and 11 s (144 k-points, 2 steps) on 16 vCPUs (AMD EPYC).", "Our DFT code, r²SCAN single point with band energies, 2 runs (20 atoms, 45 k-points): 6 s (bands at 49 k-points) and 10 s (bands at 89 k-points) on 16 vCPUs (AMD EPYC).", "Our DFT code, r²SCAN+SOC single point with band energies (20 atoms, 3×3×3 k-mesh, bands at 13 k-points): 10 s on 16 vCPUs (AMD EPYC).", "Together these used 15 vCPU-minutes."]}}